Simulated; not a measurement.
{"defect": "interstitial H", "place": "1.0 Å into the amorphous SiO₂ from interface 2, Ge(001) under SiO₂", "stack": "SiO₂ on Ge(001)", "series": ["interstitial H in a stack of SiO₂ on Ge(001), by its depth at interface 2, Ge(001) under SiO₂"], "model": "The clean cell has 201 atoms and is 11.4 × 11.4 Å in the plane. It repeats 17 Å of Ge and 12 Å of amorphous SiO₂, with no vacuum. In the plane the Ge has r²SCAN's lattice constant (a = 5.677 Å). The film is one small, fully bonded network of about 2.2 g/cm³, which stands in for the glass. The channel's atoms with one, two and three bonds to O number 2, 5 and 0 at interface 1, and 2, 6 and 0 at interface 2. The cell is one of 48 networks that were annealed by switching bonds under a model of springs, with four H atoms on chosen sorts of site. The learned potential PET-MAD relaxed the lowest, and r²SCAN chose among eight for a low energy, a clean gap, a small field in the channel and a usual density. The cell was aged until 47 anneals and pushes with PET-MAD proposed nothing that r²SCAN put 0.01 eV lower. r²SCAN then relaxed its atoms and its period. A real interface has many local structures, and this is only one.", "method": "Plane-wave PAW DFT in our DFT code, with waves that fade out about a cutoff of 510 eV and end at 561, the one k-point (¼, ¼, ¼) and 0.01 eV of Gaussian smearing. The meta-GGA r²SCAN and the screened hybrid HSE06 each relaxed all the atoms, at a fixed lattice. The learned potential PET-MAD, which knows no charge, relaxed 72 starts near this site and proposed 29 forms. Rough neutral single points, and then the relaxed states' orbitals, suggested which charges could be stable with the Fermi level between about -1.6 and 2.5 eV on HSE06's scale below. No charge past ±4 was tried, nor past ±2 in a cell that differs from the clean one only by an O atom or an added H. r²SCAN relaxed the likeliest forms, and some that were built by rule, with the charge +1, 0 or −1. In each charge that it held, it also relaxed any new form among the lowest two that another learned potential found from those forms and 32 or more distortions. That search had two rounds, whose starts and forms are counted together, repeats included. The second had more and other distortions, and handed up to twice as many forms to r²SCAN. HSE06 relaxed the lowest of them and further starts, with the charge +1, 0 or −1. Each charge's lowest state was then solved again, in every functional, with a free spin and a search for lower electronic states. A charge counts only if it stays at the defect. Its periodic images are removed by this study's own solution of Komsa and Pasquarello's model, with a Gaussian charge and a fitted dipole between layers of calculated permittivity, lined up at the far atoms. As a check, HSE06 relaxed each state again in a cell of twice the area, without that search. A layer's band edges are calculated apart, in the same functional on a k-mesh, and lined up by the potential at its inner atoms. They are the bulk material's, and lack a thin layer's confinement, though a monolayer's are those of the lone sheet. A crystal's have r²SCAN's shift from spin–orbit coupling, which nothing else has, and a glass's lie in the tails of its bands. No energy has vibrations or temperature.", "known_errors": "Against 10 measured levels of dangling bonds at Si and SiC under SiO₂, HSE06 was 0.58 eV off on average (28% of the gap). That failed our check, as it did no better between like cases than predicting no change. On Si its +1/0 levels were on average 0.31 eV too low (28%), and its 0/−1 levels 0.13 eV too high (12%). On SiC those of a C adatom over a second-layer C, which may not be the measured centre, were 2.01 eV too high (62%). Against 46 measured levels of main-group defects in bulk crystals, placed in the middle of such stacks' channels, HSE06 gave a value for 43, and was 0.13 eV off on average (7% of the gap). That missed our marks, but beat predicting no change between like cases. Against 24 measured levels of transition metals placed likewise, HSE06 was 0.18 eV off on average (13% of the gap). That passed our check. Against 9 measured levels in insulators, which are less surely assigned, HSE06 gave a value for 7, and was 0.54 eV off on average (8% of the insulator's calculated gap), mostly too low. That missed our marks, but beat predicting no change between like cases. Against 36 measured valence offsets at insulators, HSE06 was 0.73 eV off on average (36% of their size), mostly too low. That missed our marks, but beat predicting no change between like cases. HSE06's isotropic hyperfine couplings were a median of 22% from 9 measured ones. That missed our marks, but beat predicting no change between like cases. A 4×4 k-mesh moved r²SCAN's formation energies of seven defects by up to 0.03 eV (about 1%) in a stack on Si that is 12 Å wide, and a Si vacancy's by 0.18 eV (about 5%) in one of 11 Å. The search for forms had one round unless the method says two, and it can miss a lower one, above all in a glass. After one round, a harder search put some charge over 0.1 eV lower in r²SCAN in 18 of 70 random defects, by 0.55 eV on average (19% of those formation energies) and up to 1.3. After two, a third round did so in 8 of 50 others, by 0.47 eV on average (23% of those formation energies) and up to 1.0. A state with fewer than two unpaired electrons had our DFT code's light search for lower electronic states, and its standard one lowered none of 180 such states. In 139 defects, VASP's r²SCAN levels on the same structures differed by 0.02 eV on average (0.8% of the first layer's HSE06 gap).", "notes": ["In HSE06's charge −1 the defect's rebonding has left Ge24 short of a bond, about 5 Å away and 3.5 Å into the Ge from interface 2, Ge(001) under SiO₂. A carrier on such an atom counts as staying at the defect, but the place given and the model of the images don't follow it there. ", "In HSE06's charge 0 the H is no atom or hydride, but still a proton on an anion, and each electron beyond charge +1 lies on the stack's own atoms beside it.", "The defect may have further levels in its own layer's wider gap, since a charge whose orbital lies in the bands of Ge can't be kept on it here.", "In charge −1 it lies 0.7 Å into the Ge from interface 2, Ge(001) under SiO₂.", "At a level outside the gap of Ge, one of the two charges would in time give its carrier to those bands. It stays at the defect here, since this thin cell's gap is wider or its own atoms hold it."], "conventions": "Edges, levels and orbitals count from each functional's own valence edge of Ge, where that layer comes nearest to the defect. A formation energy has the Fermi level there, and exchanges atoms with H₂ molecules. Atoms keep their numbers in the clean stack. The near atoms' places count from the defect's centre, with z across the layers. Each is at its periodic image nearest that, so a bond may cross the cell's edge. An IAO charge is an atom's charge in our DFT code's intrinsic atomic orbitals. A distortion includes any shift of whole layers against each other, which so small a cell can exaggerate.", "band_edges_eV": {"HSE06": {"Ge": {"valence": 0.0, "conduction": 0.67}, "amorphous SiO₂": {"valence": -3.74, "conduction": 3.74}}, "HISS": {"Ge": {"valence": 0.0, "conduction": 0.93}, "amorphous SiO₂": {"valence": -4.25, "conduction": 4.3}}, "TASK": {"Ge": {"valence": 0.0, "conduction": 0.73}, "amorphous SiO₂": {"valence": -3.38, "conduction": 5.12}}, "r²SCAN": {"Ge": {"valence": 0.0, "conduction": 0.26}, "amorphous SiO₂": {"valence": -3.06, "conduction": 3.3}}, "G₀W₀ from HSE06, in the bulk crystal, on HSE06's scale, with no like correction to the defect's levels": {"known_error": "G₀W₀'s edges aren't shown to be better than the hybrids'.", "Ge": {"valence": -0.51, "conduction": 0.27}}}, "lowest held charges as the Fermi level rises through the gap of Ge": {"HSE06": ["+1", "−1"], "HISS": ["+1", "−1"], "TASK": ["+1", "−1"], "r²SCAN": ["+1"]}, "charge_transition_levels": [{"charges": "+1/0", "eV": {"HSE06": 0.83, "HISS": 1.02, "TASK": 0.65, "r²SCAN": 0.56}, "against Ge": {"over the conduction edge": ["HSE06", "HISS", "r²SCAN"], "in the gap": ["TASK"]}, "in_HSE06": {"both_charges_can_be_the_lowest": false, "mass_weighted_distortion_angstrom_root_u": 6.0, "note": "The two charges differ in their bonds, so the distortion and any relaxation energy include that rebonding, which may have a barrier.", "from the edges of Ge, eV": {"over_valence": 0.83, "under_conduction": -0.17}, "from the edges of amorphous SiO₂, eV": {"over_valence": 4.57, "under_conduction": 2.9}, "at the fixed atoms of charge 0": {"vertical_level_eV": 0.13, "relaxation_energy_eV": 0.71}, "eV in a cell of twice the area": 0.83}}, {"charges": "+1/−1", "eV": {"HSE06": 0.58, "HISS": 0.74, "TASK": 0.4, "r²SCAN": 0.32}, "against Ge": {"in the gap": ["HSE06", "HISS", "TASK"], "over the conduction edge": ["r²SCAN"]}, "in_HSE06": {"both_charges_can_be_the_lowest": true, "mass_weighted_distortion_angstrom_root_u": 10.4, "note": "The two charges differ in their bonds, so the distortion and any relaxation energy include that rebonding, which may have a barrier.", "from the edges of Ge, eV": {"over_valence": 0.58, "under_conduction": 0.08}, "from the edges of amorphous SiO₂, eV": {"over_valence": 4.32, "under_conduction": 3.16}, "eV in a cell of twice the area": 0.6}}, {"charges": "0/−1", "eV": {"HSE06": 0.33, "HISS": 0.45, "TASK": 0.16, "r²SCAN": 0.08}, "against Ge": {"in the gap": ["HSE06", "HISS", "TASK", "r²SCAN"]}, "in_HSE06": {"both_charges_can_be_the_lowest": false, "mass_weighted_distortion_angstrom_root_u": 12.5, "note": "The two charges differ in their bonds, so the distortion and any relaxation energy include that rebonding, which may have a barrier.", "from the edges of Ge, eV": {"over_valence": 0.33, "under_conduction": 0.34}, "from the edges of amorphous SiO₂, eV": {"over_valence": 4.06, "under_conduction": 3.41}, "eV in a cell of twice the area": 0.38}}], "U = E(q+1) + E(q−1) − 2E(q), in eV, by q": {"0": {"HSE06": -0.51, "HISS": -0.57, "TASK": -0.49, "r²SCAN": -0.48}}, "agreement_of_the_functionals": {"formation_energies_of_one_sign": "3 of 3"}, "run_times": ["r²SCAN relaxation in our DFT code, 37 runs (201 to 202 atoms): 65 to 736 s each on 16 vCPUs (AMD EPYC, AMD EPYC 9755, Intel Xeon, Intel Xeon 6975P-C).", "search of the defect's forms with the learned potential PET-MAD, 2 runs (202 atoms): 224 to 283 s each on 16 vCPUs (AMD EPYC).", "r²SCAN single point with a search for lower states in our DFT code, 6 runs (201 to 202 atoms): 143 to 563 s each on 16 vCPUs (AMD EPYC, Intel Xeon).", "r²SCAN rough single points on the proposed forms in our DFT code, 8 runs (202 atoms): 59 to 345 s each on 16 vCPUs (AMD EPYC, AMD EPYC 9755, Intel Xeon).", "relaxations with a learned potential, and not DFT, 6 runs (202 atoms): 3 to 14 s each on one shared H100.", "HSE06 relaxation in our DFT code, 3 runs (201 to 202 atoms): 404 to 1,133 s each on 16 vCPUs (AMD EPYC, Intel Xeon, Intel Xeon 6975P-C).", "HSE06 single point with a search for lower states in our DFT code (201 atoms): 45 s on one H200.", "HSE06 relaxation in our DFT code, 2 runs (202 atoms): 443 to 545 s each on 32 vCPUs (AMD EPYC).", "HSE06 single point with a search for lower states in our DFT code, 4 runs (202 atoms): 791 to 1,446 s each on 32 vCPUs (AMD EPYC, Intel Xeon).", "HISS single point with a search for lower states in our DFT code, 3 runs (202 atoms): 1,520 to 2,225 s each on 32 vCPUs (Intel Xeon).", "HISS single point with a search for lower states in our DFT code (201 atoms): 64 s on one H200.", "TASK single point with a search for lower states in our DFT code, 4 runs (201 to 202 atoms): 155 to 426 s each on 16 vCPUs (AMD EPYC, Intel Xeon 6975P-C).", "HSE06 relaxation in our DFT code (402 atoms): 1,641 s on 60 vCPUs (AMD EPYC).", "HSE06 relaxation in our DFT code, 3 runs (403 atoms): 37 to 92 s each on one H100."]}